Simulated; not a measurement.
{"formula": "Y2CuSi3", "space_group": "Fmmm", "property": "Bader charges", "method": {"name": "r²SCAN, with Bader's analysis of the density", "program": "our DFT code", "known_error": "In our tests on over 100 crystals, our DFT code's and VASP's mean charges of an element differed by 0.01 e in the median, and by about 0.3 e at most, in perchlorates, where our DFT code's match a calculation with all the electrons."}, "notes": ["A Bader charge is not an oxidation state: in a salt it's usually smaller, and in an alloy it also counts how the atoms share the space.", "Our own script averages the atoms' charges, and gives any maximum of the density on a bond between two like atoms of a non-metal or metalloid to those atoms.", "Electrons between the atoms, as in an electride, count as an atom's unless the density has a maximum there."], "structure": {"cell": {"a": 7.956, "b": 8.17, "c": 13.785}, "sites": [["Y", "8f", 0.25, 0.25, 0.25], ["Y", "8h", 0, 0.2438, 0], ["Cu", "8i", 0, 0, 0.3334], ["Si", "8i", 0, 0, 0.1693], ["Si", "16n", 0.2439, 0, 0.4154]], "relaxed_in": "r²SCAN", "starting_structure": "a calculated one from the Open Quantum Materials Database"}, "values": {"mean_charges_e": {"Y": 1.65, "Cu": -0.82, "Si": -0.83}, "mean_basin_volumes_Å3": {"Y": 15.6, "Cu": 17.6, "Si": 21.0}}, "ground_state": {"method": "r²SCAN", "program": "our DFT code", "energy_above_hull_meV_per_atom": 0, "magnetic_order": "none"}, "run_times": {"this_property": ["Our DFT code, r²SCAN single point with Bader charges (12 atoms, 400 k-points): 12 s on 16 vCPUs (AMD EPYC)."]}}